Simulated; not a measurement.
{"formula": "GdMo2Al4", "space_group": "I4/mmm", "property": "magnetic ground state among collinear orders", "method": {"name": "r²SCAN", "program": "dft", "known_error": "On compounds whose moments are Gd's in our tests, it told rightly whether a magnet has a net moment or is an antiferromagnet in 74 of 88, and gave a net moment to 14 of the 68 antiferromagnets. Its competing phases and elements may have used one too. Put on one zero, their energies agreed within 0.13 meV per atom in nine of ten, but about one magnetic run in fifty ended in another state."}, "notes": ["The moments are spins alone, and a site's is that within a sphere whose radius is about 0.4 of its atom's shortest bond.", "The polarisation is averaged over about 0.1 eV.", "r²SCAN can choose the wrong magnetic order in a metal."], "caution": "Some of these results are doubtful; see the notes after them.", "values": {"magnetic_order": "ferromagnetic", "kind_of_order_is_decided_in_this_method": true, "net_moment_μB_per_formula_unit": 7.06, "magnetisation_T": 0.68, "site_moments_μB": {"Gd": 7.14, "Mo": -0.16}, "spin_polarisation_at_fermi_level_percent": 20, "list_of_orders": [{"order": "parallel spins", "energy_meV_per_magnetic_atom": 0}, {"order": "spins opposed in none of the Gd–Gd pairs at 5.34 Å, 1/4 at 5.46 Å and half at 6.74 Å", "energy_meV_per_magnetic_atom": 21}, {"order": "spins opposed in none of the Gd–Gd pairs at 5.34 Å, all at 5.46 Å and none at 6.74 Å", "energy_meV_per_magnetic_atom": 29}, {"order": "spins opposed in all of the Gd–Gd pairs at 5.34 Å, half at 5.46 Å and half at 6.74 Å", "energy_meV_per_magnetic_atom": 30}]}, "structure": {"cell": {"a": 6.739, "c": 5.337}, "sites": [["Gd", "2a", 0, 0, 0], ["Mo", "4d", 0, 0.5, 0.25], ["Al", "8h", 0.3058, 0.3058, 0]], "relaxed_in": "r²SCAN", "starting_structure": "a calculated one from the Open Quantum Materials Database"}, "ground_state": {"method": "r²SCAN", "program": "dft", "energy_above_hull_meV_per_atom": 27}, "notes_on_the_results": {"notes": ["By their coarse meshes of k-points, the list's energies can be several meV off.", "This is the lowest state found from seven collinear starts. The list's distances and energies, per Gd, are from rougher runs with fewer k-points, on the structure relaxed from parallel spins. With the full k-points, and relaxed only where that promised a gain, the best other state of short period lies 27 meV per Gd higher. An order that turns over less often, as with two layers up and two down, lies closer to parallel spins, at +21 meV per Gd in the rougher runs, but isn't counted as the best other state. The list leaves out further states, from +31 up."]}}